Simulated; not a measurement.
{"formula": "RbPd(SO4)2", "space_group": "P-1", "property": "orbital make-up of the electronic states", "method": {"name": "r²SCAN, with Löwdin's projections of the states", "program": "our DFT code", "known_error": "In our tests on 61 crystals, our DFT code and VASP agreed within 0.05 eV on a centre and 1 point on a share nine times in ten, but another choice of orbitals often changes a share by 10 to 60% of itself, and typically moves a centre by 0.1 eV, or by 0.3 for an early metal's d and 0.7 for a metal's p."}, "notes": ["Our DFT code projects the states on free atoms' orbitals, made orthogonal by Löwdin's method, and our own script averages over energy, so counts and shares are approximate.", "A shell's centre is the mean energy of the middle 80% of its filled states, over all its element's atoms, and its marks are the means around their 10% and 90% points. Its count includes its share of the bonds, so a formally empty shell has one too.", "What a shell has below the lowest energy that is counted, as in the 2s bands of N, O and F, is left out, so its count can be short.", "Energies are from the valence-band top, and states are counted down to −12 eV, or −17 for Rb 4p. A shell may have gaps between its marks, so its centre is a mean and needn't be a level. Weight in a distant band can pull a mark far out, and the centre too.", "The shares of the highest filled and the lowest empty state are means over any states that are degenerate with them. Those within 0.3 eV can differ, since a flatter band nearby can outweigh that state.", "The rest of the states lies in shells that aren't named, such as most elements' outer s, or in no orbital, as between the atoms. Most metals' empty p shells aren't projected on, so their neighbours' counts and shares take in part of that weight.", "These states are calculated without spin–orbit coupling, which would split Rb 4p.", "The remaining notes are on the crystal's structure and ground state.", "r²SCAN can choose the wrong magnetic order, or give one to a crystal that really has none."], "caution": "The crystal's structure or ground state is in some doubt; see the notes after the results.", "structure": {"cell": {"a": 4.187, "b": 5.014, "c": 8.917, "alpha": 77.16, "beta": 88.89, "gamma": 74.88}, "sites": [["Rb", "1a", 0, 0, 0], ["Pd", "1g", 0, 0.5, 0.5], ["S", "2i", 0.4562, 0.6221, 0.7343], ["O", "2i", 0.2169, 0.7323, 0.5942], ["O", "2i", 0.2383, 0.5856, 0.3108], ["O", "2i", 0.3206, 0.4573, 0.8612], ["O", "2i", 0.4582, 0.1341, 0.2348]], "relaxed_in": "r²SCAN", "starting_structure": "a calculated one from the Alexandria database"}, "values": {"filled_shells": {"Rb 4p": {"electrons_per_atom": 6.0, "centre_eV": -8.18, "lower_mark_eV": -8.3, "upper_mark_eV": -7.6}, "Pd 4d": {"electrons_per_atom": 8.3, "centre_eV": -2.05, "lower_mark_eV": -6.0, "upper_mark_eV": -0.4}, "S 3p": {"electrons_per_atom": 1.2, "centre_eV": -6.31, "lower_mark_eV": -8.2, "upper_mark_eV": -3.2}, "O 2p": {"electrons_per_atom": 4.8, "centre_eV": -3.24, "lower_mark_eV": -7.4, "upper_mark_eV": -0.7}}, "shares_within_0.3_eV_of_the_valence_band_top_percent": {"O 2p": 52, "Pd 4d": 44, "the rest": 5}, "shares_within_0.3_eV_of_the_conduction_band_bottom_percent": {"O 2p": 57, "Pd 4d": 40, "the rest": 2}, "shares_of_the_highest_filled_state_percent": {"Pd 4d": 55, "O 2p": 39, "the rest": 6}, "shares_of_the_lowest_empty_state_percent": {"O 2p": 56, "Pd 4d": 41, "S 3p": 1, "the rest": 2}, "other_spins_edge_below_the_valence_band_top_eV": 0.07, "other_spins_edge_above_the_conduction_band_bottom_eV": 2.18, "top_and_bottom_have_opposite_spins": false}, "ground_state": {"method": "r²SCAN", "program": "our DFT code", "energy_above_hull_meV_per_atom": 37, "magnetic_order": "ferromagnetic", "kind_of_order_is_decided_in_this_method": false}, "notes_on_the_results": {"notes": ["The highest energy at which Rb 4p holds most of the states is −7.98 eV, with no empty range between that and the next filled states.", "The remaining notes are on the crystal's structure and ground state.", "The crystal lies 37 meV per atom above another structure of this formula, one from OQMD in space group P-1 too but with its atoms arranged differently.", "The magnetic order is undecided, since the lowest states are too close to rank with confidence.", "Without a U, the gap in r²SCAN of a compound with moments on an open d shell can be several times too narrow."]}, "run_times": {"this_property": ["Our DFT code, r²SCAN single point with density of states (12 atoms, 168 k-points, 1,176-point k-mesh for the density of states, spin-polarised): 2.5 min on 16 vCPUs (Intel Xeon)."]}}